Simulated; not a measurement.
{"formula": "KLiPbO2", "space_group": "C2/m", "property": "relaxed structure and formation energy", "method": {"name": "r²SCAN+rVV10", "program": "dft", "known_error": "On layered crystals in our tests, it missed measured formation enthalpies by 0.08 eV per atom and volumes by 1.9% on average. Its competing phases and elements may have used any of our builds. Put on one zero, their energies agreed within 0.13 meV per atom in nine of ten, but about one magnetic run in fifty ended in another state."}, "notes": ["The values with spin–orbit coupling rest on a further run, with no atom moved. All the others leave it out. In our tests on four compounds of Pb, formation energies lay 0.12 eV per atom below measured enthalpies on average without the coupling, and 0.03 below with it.", "The hull is built from a list of measured and predicted phases of these elements, in the same method. Most of those were relaxed by a learned potential and then loosely by DFT, which in a few left the potential's cell as it was.", "Without spin–orbit coupling, which lowers free atoms of Tl, Pb, Bi and Po, the cohesive energy is too high.", "A label such as O1 counts that element's sites, in the structure's order.", "The formation energy is relative to bcc K, bcc Li, fcc Pb and O₂ molecules.", "Our list of phases has no other structure of this formula, so none was compared.", "The gap in r²SCAN+rVV10 is typically 20 to 30% too narrow, by our tests."], "structure": {"cell": {"a": 13.669, "b": 3.4, "c": 9.639, "beta": 129.32}, "sites": [["K", "4i", -0.0095, 0, 0.1613], ["Li", "4i", 0.2514, 0, 0.9167], ["Pb", "4i", 0.3078, 0, 0.3598], ["O", "4i", 0.3294, 0, 0.8005], ["O", "4i", 0.3373, 0, 0.1664]], "relaxed_in": "r²SCAN+rVV10", "before_relaxation": {"source": "a calculated one, made by putting other elements into a structure from the Materials Project or the Crystallography Open Database and relaxing it with the learned potential PET-OMat", "space_group": "C2/m", "cell": {"a": 13.618, "b": 3.491, "c": 10.072, "beta": 125.78}, "sites": [["K", "4i", 0.0064, 0, 0.1884], ["Li", "4i", 0.2551, 0, 0.9201], ["Pb", "4i", 0.3143, 0, 0.3494], ["O", "4i", 0.3177, 0, 0.7821], ["O", "4i", 0.3382, 0, 0.1542]]}}, "values": {"formation_energy_eV_per_atom": -1.588, "energy_above_hull_meV_per_atom": 27, "cohesive_energy_eV_per_atom": 3.86, "band_gap_eV": 2.65, "gap_is_direct": false, "least_direct_gap_eV": 2.91, "density_g_per_cm3": 5.47, "volume_Å3_per_atom": 17.33, "magnetic_order": "none", "formation_energy_with_spin_orbit_eV_per_atom": -1.553, "band_gap_with_spin_orbit_eV": 2.63, "least_direct_gap_with_spin_orbit_eV": 2.9, "dimensions_of_bonding": 2, "is_polar": false, "nearest_neighbours_Å": {"Li–O": 1.9, "Pb–O": 2.14, "K–O": 2.72}, "neighbours": {"K": "6 O (2 at 2.72, 2 at 2.82 and 2 at 3.18 Å) and 3 Li (1 at 2.89 and 2 at 3.06 Å) [1 more O at 3.48 Å]", "Li": "4 O (1 at 1.90, 2 at 1.94 and 1 at 1.98 Å) [LiO₄ tetrahedron, angles 101 to 127°]", "Pb": "3 O (1 at 2.14 and 2 at 2.26 Å) [PbO₃ trigonal pyramid]", "O1": "1 Li at 1.98 Å, 2 Pb at 2.26 Å and 4 K (2 at 2.82 and 2 at 3.18 Å)", "O2": "3 Li (1 at 1.90 and 2 at 1.94 Å), 1 Pb at 2.14 Å and 2 K at 2.72 Å"}, "shortest_distances_of_other_pairs_Å": {"Li–Li": 2.36, "Li–Pb": 2.81, "K–K": 3.28, "Pb–Pb": 3.4, "K–Pb": 3.46}, "lowest_mixture_of_other_formulas": [{"formula": "K2Pb2O3", "space_group": "I2_13", "share_of_atoms": 0.7, "formation_energy_eV_per_atom": -1.449, "structure_is_from": "the Materials Project"}, {"formula": "Li2O", "space_group": "Fm-3m", "share_of_atoms": 0.3, "formation_energy_eV_per_atom": -2.005, "structure_is_from": "the Materials Project"}], "energy_above_that_mixture_meV_per_atom": 27}, "notes_on_the_results": {"notes": ["DFT reaches this structure both by itself and after a learned potential has taken the relaxation's first steps. No distortion of lower symmetry was looked for, except any that an order of spins or orbitals brings, so the crystal may be unstable against one.", "Through its 4 O, Li shares edges with 2 Li and 2 Pb, and corners with 2 Li (Li–O–Li 122°) and 1 Pb. Through its 3 O, Pb shares edges with 2 Li, and corners with 1 Li and 2 Pb (Pb–O–Pb 97°). That count leaves out K.", "The strongest bonds, judged by their lengths, form layers, and the shortest contact between those is K–Pb at 3.96 Å.", "No moments survive from a start with parallel spins.", "The band gap is indirect, from a point near k = (1, 0.3, 0) to Γ. The least direct gap lies at a point near k = (0, 0.54, 0). Here k is in the reciprocal axes of the conventional cell."]}, "run_times": {"relaxation_and_ground_state": ["r²SCAN+rVV10 single point, 3 runs (10 atoms): from 5 s (40 k-points) to 23 s (54 k-points, spin-polarised) on 4 vCPUs, summing to 50 s.", "r²SCAN+rVV10 relaxation, 3 runs (10 atoms): from 5 s (60 k-points, 2 steps) to 7 s (240 k-points, 2 steps) on 16 vCPUs (AMD EPYC), summing to 18 s.", "r²SCAN+rVV10 relaxation, 2 runs (10 atoms): 18 s (40 k-points, 6 steps) and 19 s (36 k-points, 8 steps) on 4 vCPUs (Intel Xeon).", "r²SCAN+rVV10 single point with band energies (10 atoms, 60 k-points, bands at 124 k-points): 13 s on 16 vCPUs (AMD EPYC).", "r²SCAN+rVV10 single point with band energies (10 atoms, 60 k-points, bands at 33 k-points): 9 s on 4 vCPUs (AMD EPYC).", "r²SCAN+rVV10+SOC single point with band energies (10 atoms, 40 k-points, bands at 13 k-points): 5 s on 16 vCPUs (AMD EPYC).", "Together these used 16 vCPU-minutes."]}}